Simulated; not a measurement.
{"formula": "KSc2F7", "space_group": "Cmmm", "property": "large polarons", "method": {"name": "r²SCAN, by Fröhlich's model and Feynman's solution of it, from the band masses, the Born charges and the vibrations at Γ", "program": "dft", "known_error": "In our tests on six simple semiconductors and halides, the electrons' coupling lay within 20% of the value that follows from measurements in five (listed by Devreese, arXiv:cond-mat/0004497) and was half of it in CuCl (whose measured phonon we took from memory), and holes, edges of d or f bands and compounds of Pb, Bi or Po weren't tested."}, "notes": ["Masses are in electron masses, at the polar phonons' energy from each band edge, and α is the Fröhlich coupling. The model leaves out short-range forces, which can trap a carrier whatever its α.", "Here k is in the reciprocal vectors of the cell that is given.", "The remaining notes are on the crystal's structure and ground state.", "The gap of a halide in r²SCAN is typically 25 to 35% too narrow, by our tests."], "values": {"electron_frohlich_coupling": 9.47, "electron_polaron_binding_meV": null, "electron_polaron_mass_m_e": null, "hole_frohlich_coupling": null, "hole_polaron_binding_meV": null, "hole_polaron_mass_m_e": null, "mean_longitudinal_polar_phonon_meV": 54}, "structure": {"cell": {"a": 6.525, "b": 10.59, "c": 4.043}, "sites": [["K", "2a", 0, 0, 0], ["Sc", "4j", 0, 0.3068, 0.5], ["F", "2c", 0.5, 0, 0.5], ["F", "4i", 0, 0.2968, 0], ["F", "8q", 0.1893, 0.1444, 0.5]], "relaxed_in": "r²SCAN", "starting_structure": "a calculated one from the Materials Project"}, "ground_state": {"method": "r²SCAN", "program": "dft", "energy_above_hull_meV_per_atom": 0, "magnetic_order": "none"}, "notes_on_the_results": {"notes": ["ε∞ is 2.29 and ε₀ is 9.10, and 1/ε∞ − 1/ε₀, as a mean over directions, is 0.325. The longitudinal polar modes that screen most lie between 17 and 79 meV. One mean stands for them only roughly.", "Electrons, at the zone-boundary point k = (0, 1, 0): the conductivity mass is 2.7, and α uses ⟨√m⟩² = 3.0. Summed over the polar modes, α is 9.47, and with a mean phonon of 53 meV the length √(ħ/2mω) is 4.8 Å. The polaron is bound by 663 meV, and its mass is 290. With the band's anisotropy, the coupling adds to the polaron's mass, to first order, as α = 11.11 would in a round band. By direction and band, the masses run from about 1.4 to 8.2 or more, so one mass stands for them only roughly. The polaron's binding and mass count as no value, since so strongly coupled a carrier may well trap itself and hop, which a large polaron's model doesn't describe.", "Holes, at Γ: the conductivity mass is 5.0, and α uses ⟨√m⟩² = 6.9. Summed over the polar modes, α is 13.97, and with a mean phonon of 54 meV the length √(ħ/2mω) is 3.2 Å. The polaron is bound by 1270 meV, and its mass is 7200. With the band's anisotropy, the coupling adds to the polaron's mass, to first order, as α = 23.77 would in a round band. By direction and band, the masses run from about 0.86 to 38 or more, so one mass stands for them only roughly. The polaron's binding and mass are unsure, since so strongly coupled a carrier may well trap itself and hop, which a large polaron's model doesn't describe. Many carriers would lie further from the edge than the band was followed, so the conductivity mass and the polaron's mass are rough. None of these numbers for the holes counts as a value, since in r²SCAN another valley at the zone-boundary point k = (0, 1, 0.5), or a flat stretch of the band, lies within 0.05 eV of their edge, and the model leaves that out.", "Each band within 0.12 eV of an edge is calculated out to 0.4 Å⁻¹ from it, and interpolated smoothly between the calculated directions. The conductivity mass is from the carriers' mean squared speed in those bands, by Boltzmann's weights. Their kT is set to two fifths of the phonons' energy, so that a parabolic band's current would be carried at that energy.", "For the coupling and the range of masses, a band is taken as a parabola in each direction, which understates α and the polaron's mass where it flattens further out. Where it doesn't reach the phonons' energy, the parabola is fitted where it comes nearest to that, and is rough. In the coupling, a split-off band counts by its Boltzmann factor at 300 K, or is left out if it's over 0.04 eV away and flat in some direction. A polaron's mass is the conductivity mass times the factor that Feynman's whole solution gives for the ellipsoid that best fits its band."]}, "run_times": {"this_property": ["r²SCAN DFPT Γ-point phonons, permittivity and Born charges with their ground state (10 atoms, 72 k-points, further k-points of its own for the field's response): 17 s on 16 vCPUs (AMD EPYC).", "r²SCAN single point with band energies, 5 runs (10 atoms, 72 k-points): from 6 s (bands at 9 k-points) to 10 s (bands at 56 k-points) on 4 vCPUs (AMD EPYC), summing to 38 s.", "Together these used 7.1 vCPU-minutes."]}}